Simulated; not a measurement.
{"formula": "Cd2(SO4)(OH)2", "space_group": "C2/c", "property": "point defect", "of": {"defect": "F on O's site", "site": ["O", "8f", 0.1816, 0.1335, 0.7995]}, "method": {"name": "DD-RSH-CAM supercell at one k-point, with the atoms held where r²SCAN left them after a search in PBEsol, and corrected for its size", "program": "VASP 6.6.1, with our DFT code for the band gap and the permittivities, and pydefect 0.10.1 for the correction", "known_error": "Seventeen donors' levels were 0.19 eV from measured ones on average, but the six deeper than 0.1 eV were 0.4 off and the worst 1.7."}, "notes": ["VASP then ran DD-RSH-CAM on four of the defect's structures and on the perfect cell, with the atoms held. Those are the states that were stable in r²SCAN or might become so, and the hybrid hasn't tested any other charge. The valence-band top is the perfect cell's highest level, moved by r²SCAN's step from its k-point to the true top, and the gap of 6.9 eV is DD-RSH-CAM's by our DFT code. DD-RSH-CAM's share of exact exchange falls from 100% at short range to 34% at long range, which is the inverse of the crystal's electronic permittivity, and is half way between at 0.3 Å.", "Only the nearest neighbours are listed, so longer bonds may be left out.", "In our tests on nine oxides of Zn, Cd or main-group metals, DD-RSH-CAM's gap was always wider than the measured one, by 0.7 eV on average. So this gap may be too wide, and levels may lie nearer one edge or both than is given.", "The remaining notes are on the crystal's structure and ground state.", "The gap in r²SCAN is typically 20 to 30% too narrow, by our tests."], "caution": "Some of these results are doubtful; see the notes after them.", "structure": {"cell": {"a": 11.602, "b": 7.753, "c": 6.485, "beta": 116.74}, "sites": [["Cd", "8f", 0.2487, 0.0974, 0.1866], ["H", "8f", 0.0904, 0.1398, 0.6931], ["S", "4e", 0, 0.3132, 0.25], ["O", "8f", 0.0417, 0.2056, 0.108], ["O", "8f", 0.1093, 0.4248, 0.4058], ["O", "8f", 0.1816, 0.1335, 0.7995]], "relaxed_in": "r²SCAN", "starting_structure": "a calculated one from the Materials Project"}, "values": {"host_band_gap_eV": 6.92, "stable_charges": [1, -1], "transition_levels": [{"charges": "+1/-1", "above_valence_band_eV": 5.56, "below_conduction_band_eV": 1.36}]}, "ground_state": {"method": "r²SCAN", "program": "our DFT code", "energy_above_hull_meV_per_atom": 0, "magnetic_order": "none"}, "notes_on_the_results": {"notes": ["Charges from +1 to −1 were calculated, in a supercell of 88 atoms whose images lie 10.1 Å apart. There, at one mean-value k-point, away from Γ, VASP relaxed 13 defect structures with PBEsol, and then, with r²SCAN, the best at each charge that the defect held. A relaxation stops, often at its first step in the second functional, once it is predicted to gain under 4 meV more in the first or 8 meV in the second, and that gain is counted. One that runs out of steps may have up to 50 meV left. The size correction (after Kumagai and Oba) uses a static permittivity of 7.0 to 8.1 by axis. Of three sites it is on the one that is lowest at a charge of +1, by 0.83 and 0.92 eV in PBEsol. Its other charges were started only there, and on another site its levels may differ.", "As the Fermi level rises through the gap, the defect's charge goes from +1 to −1. (+1/−1) lies 5.56 eV above the valence-band top and 1.36 eV below the conduction-band bottom. It takes more than one electron at once (negative U), and there the charge 0 lies 0.83 eV higher.", "Counting from the valence-band top, the study from r²SCAN's energies, in HSE06's gap of 4.6 eV, has (+1/−1) at 3.76 eV. That puts (+1/−1) 0.81 eV below HSE06's conduction-band bottom.", "At a charge of +1, it has 1 H at 1.32 Å, where O had 1 H at 0.97 Å. At a charge of −1, it has 3 Cd at 2.19 to 2.38 Å and 2 H at 2.39 to 2.49 Å, where O had 1 H at 0.97 Å and 3 Cd at 2.20 to 2.29 Å, and lies 0.7 Å off the site, and one H atom has moved 2.1 Å off its site.", "At a charge of +1, DD-RSH-CAM leaves a force of 1.7 eV/Å, net of any in the perfect cell, on an atom, so that state might gain up to some tenths of an eV by relaxing."]}, "run_times": {"this_property": ["Our DFT code, r²SCAN DFPT permittivity and Born charges with their ground state (22 atoms, 36 k-points, further k-points of its own for the field's response): 24 s on 16 vCPUs (AMD EPYC).", "Our DFT code, RPA@r²SCAN dielectric matrix at one q-point with its ground state (22 atoms, 2 k-points, 1,087 empty bands, 150 eV screening cutoff): 32 s on 16 vCPUs (Intel Xeon).", "Our DFT code, DD-RSH-CAM single point (22 atoms, 3×3×3 k-mesh): 43 s on 16 vCPUs (AMD EPYC).", "Our DFT code, DD-RSH-CAM's screened stand-in single point with band energies (22 atoms, 3×3×3 k-mesh, bands at 1 k-point): 1.8 min on 16 vCPUs (Intel Xeon).", "Our DFT code, r²SCAN single point (22 atoms, 36 k-points): 15 s on 4 vCPUs (Intel Xeon).", "Our DFT code, HSE06 single point with band energies (22 atoms, 3×3×3 k-mesh, bands at 1 k-point): 52 s on 16 vCPUs (AMD EPYC).", "Our DFT code, r²SCAN single point with band energies (22 atoms, 75 k-points, bands at 4 k-points): 21 s on 4 vCPUs (Intel Xeon).", "Our DFT code, r²SCAN DFPT Γ-point phonons, permittivity and Born charges with their ground state (22 atoms, 36 k-points, further k-points of its own for the field's response): 46 s on 16 vCPUs (AMD EPYC).", "pydefect, finite-size charge corrections, 21 runs: 2 to 4 s each on 4 vCPUs, summing to 54 s.", "Its runs, timed or not, include those on the perfect crystal, and the semilocal search for the defect's structures."]}}